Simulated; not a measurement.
{"step": "CCH2CH2CCCH2CHC* → CH2CCCH2CHC* + CH2C*", "face": "Ir(211)", "about": "Part of a network of reactions for the thermal atomic layer deposition of Ir on itself. The slab was cut from the crystal at rev-vdW-DF2's lattice (a = 3.859 Å), and is 8.5 Å thick, with its lowest 50% of atoms held. It has (111) terraces three atoms wide, between (100) steps. In rev-vdW-DF2's tests of this slab with Cl, CO and an adatom, a finer k-mesh than the energies' moved an energy of adsorption by up to 0.008 eV (0.4%), a wider cell (where the site was the same) by 0.009 eV (0.5%), and more held layers by 0.02 eV (1.2%), where the percentages are of those energies' mean size.", "method": "Plane-wave PAW DFT in our DFT code. rev-vdW-DF2 made the structures and vibrations, from starts that learned potentials proposed, and r²SCAN+rVV10, optB88-vdW and RPBE are single points on those structures. optB88-vdW is close kin to rev-vdW-DF2, so their agreement shows little, and RPBE has no dispersion, so it binds large fragments too weakly. A star marks what is adsorbed. Each fragment is alone in its cell on a clean face, where a film that grows is crowded and rough. Energies are electronic, with no zero-point energy unless they say so. The slab is Ir72, with its lowest 36 atoms held, in a cell of 1.09 nm² by 25 Å, with a dipole correction. Its k-mesh is 2×2 shifted for structures and 3×3 shifted for energies, which are extrapolated from a Gaussian smearing of 0.2 eV. Each energy had a search for lower electronic states. rev-vdW-DF2's also tested for a magnet, and the other methods have spin only where it found one. Wavenumbers are with the slab held still, so by the reduced mass the stretch of a bond to one of its atoms is too low, by up to about half where that atom is much the lighter. Reactants and products are each at their lowest found, and apart, from runs that aren't among those timed here. Atoms count as bonded within 1.22 times the sum of their covalent radii plus 0.1 Å, and hollows of different stacking aren't told apart.", "search": "The learned potential PET-MAD began 18 scans and 40 guesses with the bonds half made, and refined the lowest, which it also tried at 24 other places. Another learned potential climbed from 32 copies of the lowest tops. DFT tried 4 of the lowest paths, and a lower one may exist. Moves between sites and conformers are taken to be faster than the step. One calculator jumped between all these structures, which is the likely cause of any warning on its trajectory's energy.", "known_errors": ["Against 15 barriers of small molecules on Ru, Rh, Ir and NiAl, derived from measurements (three are those of functionals that match molecular beams, one of them RPBE), the mean absolute error was 0.41 eV (46% of the mean size) in rev-vdW-DF2, 0.50 (55%) in r²SCAN+rVV10, 0.35 (39%) in optB88-vdW and 0.16 (18%) in RPBE. On average rev-vdW-DF2 put the 7 from the gas 0.56 eV (77%) too low, the 5 splittings on the surface 0.29 eV (31%) too low and the 3 recombinations 0.28 eV (22%) too high. In rev-vdW-DF2, 29 differences between them of over 0.2 eV (0.87 on average) were 58% off, and 86% had the right sign. So rev-vdW-DF2 missed our pass mark (0.2 eV and 25%, with differences under 50% off and 85% right in sign). RPBE met it. Trends between faces are barely tested. No measured case had a halogen, a precursor or a large ligand, or was on Mo or a silicide.", "A random 162 steps were searched again on PET-MAD alone, about three times as hard and from another seed. In rev-vdW-DF2 its top was over 0.1 eV lower (about 14% of a typical barrier) in 24, and that much higher in 11. Only 10 of the lower ones were converged saddles that lead to the products, and those were at most 0.5 eV lower.", "As a test of the program alone, VASP made r²SCAN+rVV10 single points on the same structures for 1099 steps of smaller fragments without spin. Its barriers differed from our DFT code's by a mean 0.004 eV (0.6% of their mean size), and by at most 0.03."], "outcome": "The top is a saddle that was converged on DFT's forces, with a negative curvature along its mode. DFT relaxations from its two sides gave the structures before and after it. Those could stop at 0.05 eV/Å, so either may be a shelf and no true minimum.", "top_above_the_reactants_eV": {"rev-vdW-DF2": 1.74, "r²SCAN+rVV10": 1.87, "optB88-vdW": 1.68, "RPBE": 1.77, "range": "0.19 eV, 11% of their mean size (0.19 eV without RPBE)"}, "reaction_energy_eV": {"rev-vdW-DF2": 0.09, "r²SCAN+rVV10": -0.01, "optB88-vdW": 0.14, "RPBE": 0.16, "range": "0.17 eV, of values near zero (0.15 eV without RPBE)", "signs": "too near zero to tell"}, "rates": {"about": "By transition-state theory, at kT/h over the highest in free energy of the top and the two sides, with no tunnelling, diffusion or count of equivalent paths. Where two fragments meet, a constant is per site, and is to be multiplied by both coverages. The adsorbate's atoms vibrate harmonically on a rigid slab, with imaginary modes and those under 50 cm⁻¹ raised to that, which understates the entropy of what is loosely bound.", "°C": [200, 300, 400], "forward": {"rev-vdW-DF2_zero_point_change_to_the_top_eV": -0.15, "rev-vdW-DF2_prefactor_over_the_top_at_300_°C_per_s": "3.7e+13", "log10_rate_constant_per_s": {"rev-vdW-DF2": [-3.5, -0.4, 1.8], "r²SCAN+rVV10": [-4.9, -1.5, 0.8], "optB88-vdW": [-2.8, 0.1, 2.3], "RPBE": [-3.8, -0.7, 1.6], "range": [2.1, 1.6, 1.5], "range_without_RPBE": [2.1, 1.6, 1.5]}}, "backward": {"rev-vdW-DF2_zero_point_change_to_the_top_eV": -0.06, "rev-vdW-DF2_prefactor_over_the_top_at_300_°C_per_s": "2.0e+13", "log10_rate_constant_per_s": {"rev-vdW-DF2": [-3.7, -0.7, 1.5], "r²SCAN+rVV10": [-6.1, -2.7, -0.2], "optB88-vdW": [-2.6, 0.3, 2.3], "RPBE": [-3.3, -0.3, 1.8], "range": [3.5, 3.0, 2.5], "range_without_RPBE": [3.5, 3.0, 2.5]}}}, "in_rev-vdW-DF2": {"apart": {"CCH2CH2CCCH2CHC*": "C to 3 Ir; C to 1 Ir; C to 2 Ir (×3)", "CH2C*": "C to 3 Ir; C to 1 Ir", "CH2CCCH2CHC*": "C to 3 Ir; C to 1 Ir (×2); C to 2 Ir (×2)"}, "along_the_path": {"before": {"eV_against_the_top_on_the_structures_mesh": -1.72, "parting_C9–C12_Å": 1.56, "bonded": "C to 3 Ir; C to 1 Ir; C to 2 Ir (×3)"}, "top": {"eV_against_the_top_on_the_structures_mesh": 0.0, "parting_C9–C12_Å": 2.58, "bonded": "C to 3 Ir; C to 1 Ir; C to 2 Ir (×3)"}, "after": {"eV_against_the_top_on_the_structures_mesh": -0.89, "parting_C9–C12_Å": 3.69, "bonded": "C to 3 Ir; C to 1 Ir (×2); C to 2 Ir (×3)"}}, "at_the_top": {"bonds_to_the_slab_Å": {"C1–Ir(s)": [1.93, 2.03, 2.15], "C2–Ir(s)": [2.24], "C7–Ir(s)": [2.04, 2.21], "C8–Ir(s)": [2.03, 2.27], "C15–Ir(s)": [1.95, 1.98]}, "own_bonds_Å": {"C1–C2": 1.43, "C2–C4": 1.51, "C4–C7": 1.51, "C7–C8": 1.43, "C8–C9": 1.4, "C12–C15": 1.37}, "bader_charge_e": -0.83, "bader_charges_e": {"C1": -0.39, "C2": -0.06, "C4": 0.06, "C7": -0.2, "C8": -0.18, "C9": -0.04, "C12": -0.05, "C15": -0.32}, "work_function_eV": {"clean": 5.53, "with_it": 4.48}, "d_band_centre_of_the_bonded_atoms_when_clean_eV": -2.03, "largest_move_of_a_slab_atom_Å": 0.21, "wavenumbers_cm-1": "340i 79 136 179 241 278 293 307 313 379 384 407 430 469 476 530 570 612 641 712 737 804 835 877 922 940 983 1024 1125 1145 1163 1233 1290 1334 1373 1404 1413 1448 2885 2961 3021 3022 3037 3103 3153", "structure_Å": "C1 0.00 0.00 1.03; C2 -0.69 -1.13 1.56; H3 -1.70 -1.01 1.98; C4 0.22 -2.20 2.11; H5 0.43 -2.00 3.18; H6 -0.24 -3.20 2.04; C7 1.49 -2.14 1.28; C8 2.76 -1.63 1.70; C9 3.18 -1.16 2.94; H10 2.51 -1.16 3.81; H11 4.10 -0.57 3.02; C12 4.84 -3.14 2.87; H13 5.67 -3.23 3.58; H14 3.87 -3.51 3.20; C15 5.07 -2.89 1.54; Ir(s) -0.70 -1.10 -0.68; Ir(s) 1.82 -0.26 0.16; Ir(s) -0.36 1.64 0.08; Ir(s) 1.50 -2.86 -0.63; Ir(s) 4.01 -1.97 0.14; Ir(s) 6.08 -3.72 0.09"}}, "run_times": ["a search for a fragment's poses with the learned potential PET-MAD (87 atoms): 621 s on 16 vCPUs (AMD EPYC).", "a search for a step's saddles with the learned potential PET-MAD (87 atoms): 853 s on 16 vCPUs (AMD EPYC).", "rev-vdW-DF2 search for a saddle and its ends in our DFT code, with the learned potential PET-MAD choosing the steps, 2 runs (87 atoms): 1,842 to 1,869 s each on 16 vCPUs (Intel Xeon).", "rev-vdW-DF2 relaxation of a slab in our DFT code (72 atoms): 37 s on 16 vCPUs (AMD EPYC).", "rev-vdW-DF2 single point on a slab in our DFT code, with a search for lower electronic states, 3 runs (72 to 87 atoms): 23 to 1,103 s each on 16 vCPUs (AMD EPYC, Intel Xeon).", "r²SCAN+rVV10 single point on a slab in our DFT code, with a search for lower electronic states, 2 runs (72 to 87 atoms): 120 to 200 s each on 16 vCPUs (AMD EPYC).", "optB88-vdW single point on a slab in our DFT code, with a search for lower electronic states, 2 runs (72 to 87 atoms): 48 to 148 s each on 16 vCPUs (AMD EPYC, Intel Xeon).", "RPBE single point on a slab in our DFT code, with a search for lower electronic states, 2 runs (72 to 87 atoms): 37 to 51 s each on 16 vCPUs (AMD EPYC).", "searches for saddles and their ends with a learned potential, and not DFT (87 atoms): 29 s on one shared H100.", "rev-vdW-DF2 force constants of an adsorbate by finite differences in our DFT code, 3 runs (87 atoms): 862 to 1,917 s each on 16 vCPUs (AMD EPYC, Intel Xeon)."]}